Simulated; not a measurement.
{"formula": "Gd2CuO4", "space_group": "I4/mmm", "property": "the electronic and static permittivities, Born charges and optical vibrations at Γ", "method": {"name": "the dielectric response, starting from the crystal as relaxed in r²SCAN", "program": "our DFT code", "run_in": "r²SCAN, with PBEsol+U's ε∞", "as_run": ["Our DFT code calculated the vibrations at Γ and the Born charges in r²SCAN, from the forces and the Berry phases with atoms moved, for the relaxed crystal, in its magnetic order and averaged over that order's domains. Perturbation theory here doesn't take that functional with spin, so the electronic permittivity is PBEsol+U's, on the same structure. HSE06 gave no electronic permittivity. The electrons did not reach self-consistency. So PBEsol stood in, with a U of 7 eV on Cu. In our tests PBEsol+U's value was 8 to 34% above HSE06's in seven magnets, so it doesn't compare well with another crystal's in HSE06."], "by_quantity": ["birefringence: PBEsol+U, on the structure from r²SCAN, of the electrons alone, at long wavelengths; in size", "electronic permittivity: PBEsol+U, on the structure from r²SCAN", "refractive index: PBEsol+U, on the structure from r²SCAN, of the electrons alone, at long wavelengths"], "in_general": "Perturbation theory gives the electronic permittivity and, except in most magnets, the Born charges. Where it can't take the ground state's functional, another stands in. Harmonic vibrations give the ions' part. Against measurements, r²SCAN's electronic permittivity was typically 5% off (HSE06's 2%), at worst 31% high or 66% low, and the top frequency 3%. Across 120 crystals, r²SCAN's static permittivity was typically 4% off below 20, and 21% above. Our DFT code gives the electrons' response and force constants. A repeat uses VASP. Our own scripts take slopes where runs give only forces or Berry phases, impose symmetry and sum rules, find the modes, and apply Gonze and Lee's formulas."}, "values": {"electronic_permittivity": "6.91 (in PBEsol+U, on the structure from r²SCAN)", "static_permittivity": 20.3, "refractive_index": "2.628 (in PBEsol+U, on the structure from r²SCAN)", "birefringence": "0.65 (in PBEsol+U, on the structure from r²SCAN)", "lowest_optical_vibration_at_Γ_in_cm⁻¹": "112 (in r²SCAN)", "highest_vibration_at_Γ_without_the_longitudinal_shift_in_cm⁻¹": "557 (in r²SCAN)", "highest_vibration_at_Γ_with_the_longitudinal_shift_in_cm⁻¹": 615}, "structure": {"cell": {"a": 3.88, "c": 11.863}, "sites": [["Gd", "4e", 0, 0, 0.35], ["Cu", "2a", 0, 0, 0], ["O", "4c", 0, 0.5, 0], ["O", "4d", 0, 0.5, 0.25]], "relaxed_in": "r²SCAN", "starting_structure": "a calculated one from the Materials Project"}, "notes_on_the_results": {"notes": ["Our DFT code calculated the vibrations at Γ and the Born charges in r²SCAN, from the forces and the Berry phases with atoms moved, for the relaxed crystal, in its magnetic order and averaged over that order's domains. Perturbation theory here doesn't take that functional with spin, so the electronic permittivity is PBEsol+U's, on the same structure. HSE06 gave no electronic permittivity. The electrons did not reach self-consistency. So PBEsol stood in, with a U of 7 eV on Cu. In our tests PBEsol+U's value was 8 to 34% above HSE06's in seven magnets, so it doesn't compare well with another crystal's in HSE06.", "Electronic permittivity ε∞, with the ions held: 7.99 in the plane of a and b and 4.74 along c, with a mean of 6.91. Well below the gap and above the vibrations, the mean gives a refractive index of 2.628, and the birefringence is 0.650, with the lower index for a field along c.", "Born charges in e, as means over directions: Gd +3.97, Cu +1.95 (principal values +0.55, +2.65 and +2.65), O1 −2.33 (principal values −3.09, −2.08 and −1.83), O2 −2.61 (principal values −2.79, −2.79 and −2.27).", "Static permittivity, with the ions free and the cell held: 23.0 in the plane of a and b and 14.9 along c, with a mean of 20.3. Of the 13.4 that the ions add to the mean, 4.53 comes from the vibration at 290 cm⁻¹ (kinetic energy 80% O and 18% Cu), 3.59 from that at 112 cm⁻¹ (49% Cu, 30% O and 21% Gd) and 2.69 from that at 260 cm⁻¹ (85% O). The polar vibrations' mean frequency, weighted by what each adds and taken over inverse squares, is 178 cm⁻¹.", "Optical vibrations at Γ, without the longitudinal shift, in cm⁻¹: 112* (×2), 118 (×2), 133*, 218, 260*, 265, 290* (×2), 347, 350* (×2), 515 (×2), 516*, 557* (×2). Those marked * are infrared-active. The lowest one's kinetic energy is 49% Cu, 30% O and 21% Gd, and the highest one's 87% O and 13% Cu. With the field that a long polar wave brings, the highest frequency in any direction is 615 cm⁻¹.", "For comparison, the crystal was relaxed again and calculated wholly in PBEsol, with a U of 7 eV on Cu. Its volume there is 1.6% smaller. That gives a mean electronic permittivity of 6.94 and a static one of 21.8, with the lowest vibration at 110 cm⁻¹."]}, "run_times": {"this_calculation": ["Our DFT code, r²SCAN finite-difference Γ-point phonons with their ground state (14 atoms, 128 k-points, spin-polarised): 6.6 min on 16 vCPUs (AMD EPYC).", "Our DFT code, r²SCAN single point with Berry-phase polarisation, 10 runs (14 atoms, 7×7×7 k-mesh, spin-polarised): 72 s to 7.6 min each on 16 vCPUs, summing to 33 min.", "Our DFT code, HSE06 single point, with its SCF unconverged, 2 runs (14 atoms, 48 k-points, spin-polarised): 62 s to 2.2 min each on 16 vCPUs (AMD EPYC).", "Our DFT code, PBEsol+U single point, 9 runs (14 atoms, spin-polarised): from 12 s (36 k-points, light settings) to 72 s (200 k-points) on 4 vCPUs, summing to 4.6 min.", "Our DFT code, PBEsol+U search for the lowest filling of the orbitals, 3 runs (14 atoms, 3×3×3 k-mesh, spin-polarised, light settings): 9 to 19 s each on 4 vCPUs (Intel Xeon), summing to 38 s.", "Our DFT code, PBEsol+U single point with band energies, 2 runs (14 atoms, 200 k-points, bands at 134 k-points, spin-polarised): 12 to 23 s each on 16 vCPUs (AMD EPYC).", "Our DFT code, PBEsol+U single point with band energies, 3 runs (14 atoms, 200 k-points, spin-polarised): from 42 s (bands at 8 k-points) to 80 s (bands at 20 k-points) on 4 vCPUs (Intel Xeon), summing to 2.8 min.", "Our DFT code, PBEsol+U DFPT permittivity and Born charges with their ground state (14 atoms, 200 k-points, 800-point k-mesh for the field's response in a reduced basis, spin-polarised): 5.6 min on 16 vCPUs (AMD EPYC).", "Our DFT code, PBEsol+U relaxation (14 atoms, 120 k-points, spin-polarised, 6 steps): 33 s on 16 vCPUs (AMD EPYC).", "Our DFT code, PBEsol+U DFPT Γ-point phonons, permittivity and Born charges with their ground state (14 atoms, 200 k-points, 800-point k-mesh for the field's response in a reduced basis, spin-polarised): 30 min on 16 vCPUs (Intel Xeon).", "Together these used 22 vCPU-hours."]}}